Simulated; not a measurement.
{"formula": "Zr8C4N3", "space_group": "C2/m", "property": "electric field gradients and quadrupole couplings", "method": {"name": "r²SCAN", "program": "dft", "known_error": "In our tests on 74 crystals, 83 quadrupole couplings of various elements lay typically 10% from the measured ones, and within 25% four times in five, though small ones can be far off."}, "notes": ["The gradients are for atoms at rest. Vzz is the tensor's principal value of largest size. A coupling is the size of eQVzz/h, for the isotope's tabulated quadrupole moment Q (Stone, IAEA, INDC(NDS)-0833, 2021). A site's number counts its element's sites in the structure's order."], "caution": "Some of these results are doubtful; see the notes after them.", "structure": {"cell": {"a": 9.308, "b": 9.318, "c": 6.583, "beta": 134.91}, "sites": [["Zr", "4g", 0, 0.2438, 0], ["Zr", "4h", 0, 0.2519, 0.5], ["Zr", "4i", 0.2431, 0, 0.486], ["Zr", "4i", 0.244, 0, 0.9989], ["C", "2a", 0, 0, 0], ["C", "2d", 0, 0.5, 0.5], ["C", "4e", 0.25, 0.25, 0], ["N", "2c", 0, 0, 0.5], ["N", "4f", 0.25, 0.25, 0.5]], "relaxed_in": "r²SCAN", "starting_structure": "a calculated one from the Alexandria database"}, "values": {"sites": {"Zr1": {"Vzz_1e21_V_per_m2": -7.74, "asymmetry": 0.2, "isotope": "91Zr", "quadrupole_coupling_size_MHz": 33.0, "highest_NQR_line_MHz": 9.81}, "Zr2": {"Vzz_1e21_V_per_m2": 6.1, "asymmetry": 0.97, "isotope": "91Zr", "quadrupole_coupling_size_MHz": 26.0, "highest_NQR_line_MHz": 6.89}, "Zr3": {"Vzz_1e21_V_per_m2": -3.57, "asymmetry": 0.59, "isotope": "91Zr", "quadrupole_coupling_size_MHz": 15.2, "highest_NQR_line_MHz": 4.3}, "Zr4": {"Vzz_1e21_V_per_m2": -5.71, "asymmetry": 0.93, "isotope": "91Zr", "quadrupole_coupling_size_MHz": 24.3, "highest_NQR_line_MHz": 6.51}, "C1": {"Vzz_1e21_V_per_m2": -0.15, "asymmetry": 0.7}, "C2": {"Vzz_1e21_V_per_m2": 0.41, "asymmetry": 0.27}, "C3": {"Vzz_1e21_V_per_m2": -0.3, "asymmetry": 0.6}, "N1": {"Vzz_1e21_V_per_m2": -0.63, "asymmetry": 0.19, "Vzz_axis": "at 25° to its shortest bond (to Zr)", "isotope": "14N", "quadrupole_coupling_size_MHz": 0.31, "highest_NQR_line_MHz": 0.247}, "N2": {"Vzz_1e21_V_per_m2": -0.49, "asymmetry": 0.92, "Vzz_axis": "at 41° to its shortest bond (to Zr)", "isotope": "14N", "quadrupole_coupling_size_MHz": 0.243, "highest_NQR_line_MHz": 0.239}}}, "ground_state": {"method": "r²SCAN", "program": "dft", "energy_above_hull_meV_per_atom": 21, "magnetic_order": "none"}, "notes_on_the_results": {"notes": ["At N1, a coarser mesh of k-points changes the gradient by 7%.", "At N2, a coarser mesh of k-points changes the gradient by 10%.", "By Löwdin's projections, N1's p orbital along the axis of Vzz holds 1.43 electrons, and the two across it 1.41 each on average; N2's p orbital along the axis of Vzz holds 1.42 electrons, and the two across it 1.41 each on average. These counts move charge from anions to cations, so they compare only between sites with like neighbours, and to about 0.03 electron. In our tests an imbalance of under 0.2 electron followed the gradient poorly.", "At Zr1, Zr2, Zr3, Zr4, C1, C2 and C3, a coarser mesh of k-points may change the gradient by up to a quarter, or by 0.04 × 10²¹ V/m² where it is small.", "Where the asymmetry is near 1, Vzz's sign and axis say little."]}, "run_times": {"this_property": ["r²SCAN single point with electric field gradients, 2 runs (15 atoms): 10 s (432 k-points) and 20 s (10×10×10 k-mesh) on 16 vCPUs (AMD EPYC).", "r²SCAN single point (15 atoms, 432 k-points): 16 s on 16 vCPUs (AMD EPYC).", "Together these used 12 vCPU-minutes."]}}